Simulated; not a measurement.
{"formula": "EuZn2P2", "space_group": "P-3m1", "property": "relaxed structure and ground state", "method": {"name": "optB86b-vdW", "program": "VASP 6.6.1", "in_general": "The crystal is relaxed with density functional theory in VASP, a plane-wave PAW code, using optB86b-vdW, a nonlocal van der Waals functional, with spin. DFT starts from a learned potential's guess (PET-MAD or PET-OMat) where that lies near the starting structure, and from the starting structure too where the guess goes far. A few collinear magnetic orders are tried wherever a moment survives, and the relaxation keeps the starting symmetry unless such an order lowers it. All this is at 0 K, for perfectly ordered crystals, without zero-point energy, spin–orbit coupling or a Hubbard U. VASP gives the energies, forces and stresses, and our own optimiser moves the atoms and the cell, with the stress corrected for the finite cutoff."}, "caution": "Some of these results are doubtful; see the notes after them.", "values": {"volume_Å3_per_atom": 19.35, "density_g_per_cm3": 5.91, "formation_energy_eV_per_atom": -0.769, "band_gap_eV": 0.0, "magnetic_order": "ferromagnetic", "net_spin_moment_μB_per_formula_unit": 6.99, "largest_atomic_spin_moment_μB": 6.7}, "structure": {"cell": {"a": 4.056, "c": 6.792}, "sites": [["Eu", "1a", 0, 0, 0], ["Zn", "2d", "1/3", "2/3", 0.3641], ["P", "2d", "1/3", "2/3", 0.7348]], "relaxed_in": "optB86b-vdW", "starting_structure": "a calculated one from the Materials Project", "before_relaxation": {"space_group": "P-3m1", "cell": {"a": 4.064, "c": 6.911}, "sites": [["Eu", "1a", 0, 0, 0], ["Zn", "2d", "1/3", "2/3", 0.3659], ["P", "2d", "1/3", "2/3", 0.7298]]}}, "notes_on_the_results": {"notes": ["Relaxed EuZn₂P₂: space group P-3m1, 5 atoms in the primitive cell, 19.35 Å³ per atom, 5.91 g/cm³", "Neighbours: Eu has 6 P at 2.95 Å and 6 Zn at 3.41 Å [EuP₆ octahedron, angles 87 to 93°]. Zn has 4 P (3 at 2.44 and 1 at 2.52 Å), 3 Zn at 2.98 Å and 3 Eu at 3.41 Å [ZnP₄ tetrahedron, angles 106 to 113°]. P has 4 Zn (3 at 2.44 and 1 at 2.52 Å) and 3 Eu at 2.95 Å.", "Formation energy: −0.769 eV per atom, from bcc Eu (space group Im-3m, antiferromagnetic in optB86b-vdW), hcp Zn (space group P6_3/mmc) and black P (space group Cmce; measured enthalpies usually start from red P or else from white P, which lies higher).", "Magnetism: ferromagnetic, with a net moment of 6.99 μB per formula unit (μ₀M = 0.842 T). The moments within atomic spheres, whose radii are about 0.4 of each atom's shortest bond and so grow with it, are Eu 6.70 μB.", "This is the lowest state found from seven collinear starts. On the structure relaxed from parallel spins, rougher runs with fewer k-points give the states these energies in meV per Eu, by the share of Eu–Eu pairs that are opposed: parallel, 0; none at 4.06 Å, all at 6.79 Å and none at 7.03 Å, +7.8; 1/3 at 4.06 Å, none at 6.79 Å and 2/3 at 7.03 Å, +23; 2/3 at 4.06 Å, all at 6.79 Å and 2/3 at 7.03 Å, +32. With each relaxed and with the full k-points, the best other state lies 7.0 meV per Eu higher. The list leaves out further states, from +32 up.", "Band gap (optB86b-vdW): none, as the valence and conduction bands overlap, by at least 0.40 eV. The density of states at the Fermi level, averaged over about 0.1 eV, is 0.22 per eV per atom. Its spin polarisation is 93%, in favour of the majority spin. It is on the verge of being a half-metal, and isn't counted as one: the minority spin has a gap of 0.85 eV, with the Fermi level within 0.05 eV of its upper edge. But optB86b-vdW puts europium's filled 4f states too high, which often closes a gap, and makes what is said of the two spins unreliable. The electrons here nearly fill whole bands, so the real crystal may well be a semiconductor."], "on_the_method": {"caveats": ["The density of states at the Fermi level, averaged over about 0.1 eV, is 0.22 per eV per atom. Its spin polarisation is 93%, in favour of the majority spin. It is on the verge of being a half-metal, and isn't counted as one: the minority spin has a gap of 0.85 eV, with the Fermi level within 0.05 eV of its upper edge. But optB86b-vdW puts europium's filled 4f states too high, which often closes a gap, and makes what is said of the two spins unreliable."]}}, "run_times": {"this_calculation": ["VASP, optB86b-vdW single point, 7 runs (spin-polarised): from 41 s (5 atoms, 75 k-points, light settings) to 3.7 min (10 atoms, 144 k-points, light settings) on 16 vCPUs (AMD EPYC), summing to 17 min.", "VASP, optB86b-vdW single point, 3 runs (20 atoms, 72 k-points, spin-polarised, light settings): 7.4 to 11 min each on 32 vCPUs (AMD EPYC), summing to 26 min.", "The learned potential PET-OMat, finite-difference Hessian to precondition DFT's relaxation, 2 runs: 13 s (5 atoms) and 16 s (10 atoms) on 4 vCPUs (AMD EPYC).", "VASP, optB86b-vdW relaxation, 2 runs (spin-polarised, 3 steps): 3.6 min (5 atoms, 243 k-points) and 7.7 min (10 atoms, 288 k-points) on 16 vCPUs.", "VASP, optB86b-vdW single point with band energies (5 atoms, 576 k-points, bands at 630 k-points, spin-polarised): 6.2 min on 16 vCPUs (Intel Xeon).", "Together these used 23 vCPU-hours."]}}